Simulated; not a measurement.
{"property": "core-level binding energies and their shifts (XPS)", "surface": "bare NiSi(010), in the setting Pnma, whose b is the shortest axis", "species": "H2Se (hydrogen selenide), adsorbed whole. Its Se is bonded to 1 Ni of the surface.", "structure_from": "r²SCAN+rVV10 in our DFT code relaxed it, after a search with a learned potential. It's the lowest structure found in which the adsorbate stays whole, but the search also met a lower product of a reaction. In that functional it lies at -0.86 eV from the clean slab and the free adsorbate.", "series": ["Core levels after adsorption of the hydrides of Ge, As, Se and Br on bare NiSi(010), in the setting Pnma, whose b is the shortest axis, changing the element", "Core levels after adsorption of the hydrides of group 16 on bare NiSi(010), in the setting Pnma, whose b is the shortest axis, changing the element", "Core levels after adsorption of H2Se on bare silicides and aluminides, changing the compound"], "slab": "The slab was cut from the bulk crystal, with 5 atomic layers. The lowest 2 are held at the bulk's places. Here its cell has 40 Ni, 40 Si, Se and 2 H in all, on 1.13 nm², which makes 0.89 of the added species per nm². This five-layer slab takes a (1×2) distortion of up to 0.5 Å, which is calculated and not a measured one, and an adsorbate can change it. The clean face is metastable, as a rearranged form of a slab of 80 atoms lies about 0.1 eV lower in r²SCAN+rVV10.", "definition": "A binding energy is the energy that takes one electron out of that atom's core shell, with the other electrons relaxed and the nuclei held, as in the main line of an X-ray photoelectron spectrum (XPS). It counts from the Fermi level. For a shift from a gas, the clean face's work function is added. A shift is this line less the other, so that a positive one is a higher binding energy. Its initial-state part is the change in the depth of the shell's Kohn–Sham level without a hole, and its final-state part is the rest, which is negative where the hole is better screened. Satellites, multiplets and vibrations are left out.", "method": "Plane-wave PAW DFT in VASP 6.6.1, in r²SCAN, RPBE and PBEsol, all on that one structure, with a cutoff of 450 eV, real-space projectors, Gaussian smearing of 0.15 eV, a shifted 3×3 mesh, and the Coulomb kernel cut off across the vacuum. The PAW files are Ni, Si_GW, Se_GW and H. Each energy is the difference of two self-consistent total energies, with and without the hole (ΔSCF). The hole is spherical and has no spin, and the rest of the core is frozen. The runs have no spin. The electron goes to the Fermi level. Our own classical correction, for a charge and its mirror image with the calculated dipole, takes out the repulsion of the hole's periodic images. Charges are Bader's, from critic2, and count the hole's own. They're only a rough guide to a shift, since a hole makes its atom's basin swell, and the border between two atoms of one element moves easily. So a species' gain of Bader electrons overstates what the hole draws from the slab, most of all where its atom is bonded to the surface. A bond here is a distance within about 0.4 Å of the sum of two covalent radii.", "scale": "The calculation gives only differences, so each functional is made to match one measured line of each element, which no shift depends on: Se 3d5/2 at 53.1 eV from the Fermi level in 2H-NbSe₂ (as given by Merentsov et al., 2023); Ni 2p3/2 at 852.8 eV from the Fermi level in NiAl (as given by Hsu et al., 1988); Si 2p3/2 at 107.1 eV in SiH4 gas (our estimate from the 107.3 eV that Ozaki et al., 2016 give for Si 2p, which we take for the doublet's centre).", "known_errors": "Our lab check was on faces of metals, clean and with atoms or small molecules. r²SCAN missed 19 measured shifts of the substrate's own top atoms by 0.07 eV on average, or 20% of their mean size (RPBE by 0.06 eV and PBEsol by 0.06 eV), and by 0.1 at most, and had the right sign in 15 of the 15 of 0.2 eV or more. It missed 34 binding energies by 0.20 eV on average, or 0.05% (RPBE by 0.26 eV and PBEsol by 0.27 eV), and by 0.7 at most. In a change of those from one species or surface to another it missed by 0.29 eV, or 23% of the changes' mean size. That met our own marks. It had no case like this one, with such a species on this sort of substrate, so these values' errors may be larger. The scale of Se and Ni is set in a metallic crystal, and carries over to other materials less well. On such scales r²SCAN's binding energies of gases were off from measurements by -0.1 to +0.1 eV for Sn, -1.2 to -0.3 eV for Ti, -1.1 to -0.3 eV for Cr, +0.3 to +0.4 eV for Fe and +0.2 to +0.9 eV for Co (at most 0.3%), and no other element was tested. A distance between such a line and another element's has that error too, and shifts between like compounds should be surer. On the molecules by which we chose the PAW files, r²SCAN's shifts differed on average from those of all-electron PySCF, whose whole core relaxes, by 0.03 eV for Se (2%; 2 molecules; 0.03 eV in the final-state part alone), 0.08 eV for Ni (8%; 3 molecules; 0.23 eV in the final-state part alone) and 0.18 eV for Si (7%; 6 molecules; 0.11 eV in the final-state part alone). In tests on Al, Cu or Ru, a line moved by 0.02 eV on average and 0.07 at most with the holes twice as far apart, at the same coverage (6 holes, in PBEsol); by 0.01 eV on average and 0.02 at most with a finer k-mesh (6 holes, in PBEsol); by 0.04 eV on average and 0.14 at most with a cutoff of 600 eV and exact projectors (6 holes, in r²SCAN). At the top of a tall species the holes' distance moved one by 0.11 eV. No thicker slab of a metal was tested. No shift of a surface species from a free molecule was checked against measurements, and such a one also has the error of the face's vacuum level. The lines are for this coverage, and include the field of the species in the other cells. In three PBEsol tests outside metals, a quarter of the coverage moved a line by 0.14 to 0.37 eV, or 14 to 27% of the species' change to the vacuum level. A line also depends on its structure: bonds 0.02 Å shorter moved one molecule's Hf 4f by 0.22 eV.", "substrate": {"about": "Its own lines are of a hole in a supercell of 96 atoms of the bulk crystal, at the slab's calculated lattice. The scales' crystals have lattices of their own, so even a pure metal's line can differ a little from the one that sets its scale.", "binding_energy_eV": {"Ni 2p3/2": {"r²SCAN": 853.74, "RPBE": 853.68, "PBEsol": 853.66}, "Si 2p3/2": {"r²SCAN": 99.57, "RPBE": 99.68, "PBEsol": 99.77}}, "clean_face's_work_function_eV": {"r²SCAN": 4.72, "RPBE": 4.54, "PBEsol": 4.73}, "work_function_with_the_species_in_r²SCAN_eV": 4.32}, "lines": [{"line": "Se 3d5/2", "atom": "Se1", "which_is": "Se in H2Se, bonded to 2 H, and to Ni of the surface", "atoms_like_it_with_itself": 1, "bond_lengths_ang": {"H": [1.48, 1.48], "surface Ni": [2.42]}, "height_over_the_clean_face's_outermost_heavy_atom_ang": 2.4, "binding_energy_eV": {"r²SCAN": 56.0, "RPBE": 55.8, "PBEsol": 55.7}, "shifts": [{"from": "free H2Se's Se bonded to 2 H", "eV": {"r²SCAN": -1.76, "RPBE": -1.94, "PBEsol": -1.78}, "initial-state_part_in_r²SCAN_eV": 1.55, "final-state_part_in_r²SCAN_eV": -3.31}], "in_r²SCAN": {"bader_charge_without_and_with_the_hole_e": [0.21, 0.11], "species'_gain_of_bader_electrons_with_the_hole": 0.7, "correction_for_the_hole's_images_already_included_eV": -0.01}}, {"line": "Ni 2p3/2", "atom": "Ni2", "which_is": "surface Ni bonded to 4 Si, and to Se of the species", "atoms_like_it_with_itself": 1, "bond_lengths_ang": {"Si": [2.25, 2.25, 2.33, 2.36], "species Se": [2.42]}, "height_over_the_clean_face's_outermost_heavy_atom_ang": 0.2, "binding_energy_eV": {"r²SCAN": 853.04, "RPBE": 853.01, "PBEsol": 853.0}, "shifts": [{"from": "the substrate's own line", "eV": {"r²SCAN": -0.7, "RPBE": -0.67, "PBEsol": -0.66}, "initial-state_part_in_r²SCAN_eV": -0.68, "final-state_part_in_r²SCAN_eV": -0.02}], "in_r²SCAN": {"bader_charge_without_and_with_the_hole_e": [-0.41, -0.03], "correction_for_the_hole's_images_already_included_eV": 0.0}}], "agreement_of_the_functionals": {"shifts_whose_sign_they_agree_on": 2, "shifts_whose_sign_they_disagree_on": 0, "their_mean_span": "0.11 eV, or 9% of the shifts' mean size"}, "clean_face's_top_atoms'_binding_energies_in_r²SCAN_eV": ["Ni bonded to 4 Si, 0.0 Å deep: 852.90", "Ni bonded to 5 Si, 0.1 Å deep: 852.82", "Ni bonded to 6 Si, 1.4 Å deep: 853.49", "Ni bonded to 6 Si, 2.0 Å deep: 853.55"], "structure": {"about": "In Å, with z along the outward normal. The atoms with lines are numbered, and the rest of the species and the slab's nearest atoms follow.", "cell_ang": [[10.179, 0.0, 0.0], [0.0, 11.095, 0.0], [0.0, 0.0, 20.0]], "atoms": ["Se1 0.00 0.00 0.00", "Ni2 0.67 0.70 -2.22", "H -0.39 -1.39 -0.34", "H 1.24 -0.49 0.64", "Si 1.61 1.60 -4.05", "Si 2.37 -0.76 -2.50", "Si -0.75 -0.20 -3.83", "Si -0.06 2.93 -2.46", "Ni -1.84 1.39 -2.52", "Ni 3.27 1.37 -2.53", "Si -0.15 -3.51 -2.33", "Ni 0.79 -1.89 -3.83", "Si -2.72 -0.79 -2.45", "Ni 0.72 0.19 -5.68"]}, "run_times": ["the ground state of a slab in VASP, in PBEsol and then RPBE and then r²SCAN (83 atoms): 1,343 s on 16 vCPUs (Intel Xeon).", "a core hole of a slab in VASP, in PBEsol and then RPBE and then r²SCAN, 2 runs (83 atoms): 1,668 to 1,867 s each on 16 vCPUs (Intel Xeon)."]}